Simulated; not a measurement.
{"formula": "In3AsP2", "space_group": "Cc", "property": "piezoelectric response", "method": {"name": "r²SCAN+rVV10, from the Berry phases and stresses of strained cells, the Born charges and the vibrations at Γ, at 0 K, with the response to a field in r²SCAN", "program": "dft", "known_error": "In our tests of r²SCAN on three crystals like wurtzite, d₃₃ was 2 to 20% from the measured one, and a soft crystal's coefficients, or those whose electrons' and atoms' parts largely cancel, can be much further off."}, "notes": ["The coefficients are the independent ones of one domain, in Voigt's notation, with x along a and y in the plane of a and b. e is for a held strain, and d for a free crystal."], "caution": "Some of these results are doubtful; see the notes after them.", "values": {"largest_longitudinal_e_C_per_m2": 0.0, "largest_longitudinal_d_pC_per_N": 0.1, "largest_shear_d_pC_per_N": 0.2, "size_of_hydrostatic_d_pC_per_N": 0.0, "largest_longitudinal_g_mV_m_per_N": 0.4, "largest_thickness_coupling_k2_percent": 0.0, "largest_shear_thickness_coupling_k2_percent": 0.0, "largest_clamped_film_e31f_C_per_m2": 0.01, "largest_harvesting_figure_GPa": 0.0, "e_C_per_m2": {"e11": 0.0, "e12": 0.0, "e13": 0.0, "e15": 0.0, "e24": 0.0, "e26": 0.0, "e31": 0.0, "e32": 0.0, "e33": 0.0, "e35": 0.0}, "d_pC_per_N": {"d11": 0.0, "d12": 0.0, "d13": 0.0, "d15": 0.0, "d24": 0.2, "d26": 0.0, "d31": 0.0, "d32": 0.0, "d33": 0.0, "d35": 0.0}, "elastic_constants_GPa": {"C11": 117, "C12": 46.1, "C13": 38.4, "C22": 117, "C23": 38.5, "C33": 125, "C44": 28.1, "C55": 28.0, "C66": 35.6, "C15": 10.7, "C25": -10.7, "C35": -0.1, "C46": -10.7}}, "structure": {"cell": {"a": 7.286, "b": 12.624, "c": 7.284, "beta": 109.45}, "sites": [["In", "4a", 0, 0.083, 0], ["In", "4a", 0.0097, 0.2459, 0.5008], ["In", "4a", 0.0118, 0.4124, 0.0086], ["As", "4a", 0.3821, 0.0842, 0.1275], ["P", "4a", 0.3819, 0.2517, 0.6285], ["P", "4a", 0.3825, 0.417, 0.1282]], "relaxed_in": "r²SCAN+rVV10", "starting_structure": "a calculated one from the Alexandria database"}, "ground_state": {"method": "r²SCAN+rVV10", "program": "dft", "energy_above_hull_meV_per_atom": 2, "magnetic_order": "none"}, "notes_on_the_results": {"notes": ["The longitudinal e is largest in size along (x, y, z) = (0.08, 0.00, 1.00), at 0.00 C/m². Of that, +0.90 comes from the electrons with the atoms held, and −0.90 from the atoms' shifts.", "A plate's most nearly longitudinal thickness vibration has a coupling k² of under 0.1%, however the plate is cut. A shear thickness vibration's k² is under 0.1% in any cut.", "In a film that its substrate holds in the plane, the transverse coefficient e₃₁,f, which is the charge on its faces for a stretch in the plane, is up to 0.01 C/m² in size, with the film's normal along (x, y, z) = (0.19, 0.83, 0.53). The harvesting figure e₃₁,f²/ε is under 0.1 GPa.", "In size, the largest longitudinal d is 0.1 pC/N, along (x, y, z) = (−0.06, 0.86, 0.51). The largest voltage coefficient g of a plate with electrodes on its faces, which is d over the free crystal's permittivity, both along its normal, is 0.4 mV m/N, along (x, y, z) = (−0.06, 0.86, 0.51). The largest shear coefficient of any cut is 0.2 pC/N in size, with the field along b, and the shear in a plane that contains the field. The hydrostatic coefficient, which is the polarisation that an equal pressure on all sides gives, is 0.0 pC/N in size.", "No total e here reaches 0.1 C/m², and two programs' values can differ by 0.02 C/m², so e and the figures that follow from it are rough.", "The remaining notes are on the crystal's structure and ground state.", "At its size, the gap in r²SCAN+rVV10 is typically 20 to 40% too narrow, by our tests, and can be under half the real one."]}, "run_times": {"this_property": ["r²SCAN+rVV10 finite-difference Γ-point phonons with their ground state (12 atoms, 5×5×5 k-mesh): 4.1 min on 16 vCPUs (AMD EPYC).", "r²SCAN DFPT permittivity and Born charges with their ground state (12 atoms, 5×5×5 k-mesh, further k-points of its own for the field's response): 3.8 min on 16 vCPUs (Intel Xeon).", "r²SCAN+rVV10 single point with Berry-phase polarisation, 9 runs (12 atoms, 7×7×7 k-mesh): 73 s to 2.6 min each on 16 vCPUs (AMD EPYC), summing to 17 min.", "Together these used 6.5 vCPU-hours."]}}